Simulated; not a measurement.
{"formula": "TeSe3O", "space_group": "P1", "property": "point defect", "of": {"defect": "Se vacancy", "site": ["Se", "1a", 0.1193, 0.5622, 0.3597]}, "method": {"name": "DD-RSH-CAM supercell at one k-point, with the atoms held where r²SCAN+rVV10 left them after a search in PBEsol, and corrected for its size", "program": "VASP 6.6.1, with our DFT code for the band gap and the permittivities, and pydefect 0.10.1 for the correction", "known_error": "Seven anion vacancies' levels were 0.2 eV from measured ones on average."}, "notes": ["VASP then ran DD-RSH-CAM on four of the defect's structures and on the perfect cell, with the atoms held. Those are the states that were stable in r²SCAN or might become so, and the hybrid hasn't tested any other charge. The valence-band top is the perfect cell's highest level, moved by r²SCAN's step from its k-point to the true top, and the gap of 2.0 eV is DD-RSH-CAM's by our DFT code. These values leave out spin–orbit coupling, which narrows the ground state's gap by 0.12 eV. DD-RSH-CAM's share of exact exchange falls from 100% at short range to 12% at long range, which is the inverse of the crystal's electronic permittivity, and is half way between at 0.4 Å.", "Only the nearest neighbours are listed, so longer bonds may be left out.", "In our tests on nine oxides of Zn, Cd or main-group metals, DD-RSH-CAM's gap was always wider than the measured one, by 0.7 eV on average. So this gap may be too wide, and levels may lie nearer one edge or both than is given.", "The remaining notes are on the crystal's structure and ground state.", "The gap in r²SCAN+rVV10 is typically 20 to 30% too narrow, by our tests.", "With spin–orbit coupling a gap in r²SCAN+rVV10 is usually too narrow, so it needn't be nearer the real one than the gap without."], "caution": "Some of these results are doubtful; see the notes after them.", "structure": {"cell": {"a": 4.292, "b": 6.213, "c": 9.954, "alpha": 101.27, "beta": 98.02, "gamma": 95.71}, "sites": [["Te", "1a", 0, 0, 0], ["Te", "1a", 0.3267, 0.5529, 0.8576], ["Se", "1a", 0.1193, 0.5622, 0.3597], ["Se", "1a", 0.2708, 0.9002, 0.7171], ["Se", "1a", 0.2645, 0.2219, 0.4055], ["Se", "1a", 0.4219, 0.3339, 0.0748], ["Se", "1a", 0.8498, 0.7148, 0.5411], ["Se", "1a", 0.8767, 0.9728, 0.251], ["O", "1a", 0.3326, 0.8015, 0.0154], ["O", "1a", 0.7718, 0.6078, 0.887]], "relaxed_in": "r²SCAN+rVV10", "starting_structure": "a calculated one from the Alexandria database"}, "values": {"host_band_gap_eV": 2.03, "stable_charges": null, "transition_levels": [{"charges": "+2/0", "above_valence_band_eV": null, "below_conduction_band_eV": null}, {"charges": "0/-2", "above_valence_band_eV": null, "below_conduction_band_eV": null}]}, "ground_state": {"method": "r²SCAN+rVV10", "program": "our DFT code", "energy_above_hull_meV_per_atom": 111, "magnetic_order": "none"}, "notes_on_the_results": {"notes": ["From another starting structure this defect rearranged the whole cell, so a lower form exists, its energies are upper limits, and its levels may be wrong.", "Charges from +2 to −2 were calculated, in a supercell of 50 atoms whose images lie 11.1 Å apart. There, at one mean-value k-point, away from Γ, VASP relaxed 18 defect structures with PBEsol, and then, with r²SCAN+rVV10, the best at each charge that the defect held. A relaxation stops, often at its first step in the second functional, once it is predicted to gain under 4 meV more in the first or 8 meV in the second, and that gain is counted. One that runs out of steps may have up to 50 meV left. The size correction (after Kumagai and Oba) uses a static permittivity of 11 to 33 by axis. Of three sites it is on the one that is lowest at a charge of 0, by 0.02 and 0.02 eV in PBEsol. Its other charges were started only there, and on another site its levels may differ. Of the six sites that Se has, only three were calculated.", "As the Fermi level rises through the gap, the defect's charge seems to go from +2 to 0, then −2. (+2/0) isn't settled, and came out 0.51 eV above the valence-band top and 1.52 eV below the conduction-band bottom. It takes more than one electron at once (negative U), and there the charge +1 lies 0.27 eV higher. (0/−2) isn't settled: at a charge of −1, its hole might trap itself in so polar a crystal, and no distortion that would trap it was calculated. Whatever that state's energy, the charges 0 and −2 cross 1.22 eV above the valence-band top and 0.81 eV below the conduction-band bottom. The charge of 0 may not be stable at all, since the state at a charge of −1 may lie lower.", "Counting from the valence-band top, the study from r²SCAN+rVV10's energies, in HSE06's gap of 1.8 eV, has (+2/0) at 0.23 eV; (0/−2) unsettled at 0.98 eV. That puts (+2/0) 1.61 eV below HSE06's conduction-band bottom.", "At a charge of 0, its 2 nearest Se (at first 2.37 Å away) move about 0.5 Å inwards, and two Se have formed a bond of 2.52 Å. At a charge of −2, one Se atom nearby moves 2.0 Å, to lie between two empty sites, and then has 1 Se at 2.36 Å. At a charge of +2, one Se atom nearby moves 1.0 Å away from the site, and then has 2 Se at 2.29 to 2.45 Å, while 2 other Se atoms move 0.5 to 0.6 Å towards the site, and 4 atoms have between them formed 2 Se–Se bonds of 2.42 to 2.45 Å.", "At a charge of +2, DD-RSH-CAM leaves a force of 0.9 eV/Å, net of any in the perfect cell, on an atom, so that state might gain up to some tenths of an eV by relaxing."]}, "run_times": {"this_property": ["Our DFT code, r²SCAN DFPT permittivity and Born charges with their ground state (10 atoms, 80 k-points, further k-points of its own for the field's response): 6 s on one H100 GPU.", "Our DFT code, RPA@r²SCAN dielectric matrix at one q-point with its ground state (10 atoms, 4 k-points, 1,066 empty bands, 150 eV screening cutoff): 73 s on 16 vCPUs (Intel Xeon).", "Our DFT code, DD-RSH-CAM single point (10 atoms, 84 k-points): 1.9 min on 32 vCPUs (AMD EPYC).", "Our DFT code, DD-RSH-CAM's screened stand-in single point with band energies (10 atoms, 84 k-points, bands at 8 k-points): 4.5 min on 32 vCPUs (AMD EPYC).", "Our DFT code, r²SCAN single point, 2 runs (10 atoms): 13 s (40 k-points) and 36 s (162 k-points) on 4 vCPUs (Intel Xeon 6975P-C).", "Our DFT code, r²SCAN single point with band energies, 2 runs (10 atoms, 40 k-points): 20 s (bands at 97 k-points) and 48 s (bands at 155 k-points) on 4 vCPUs.", "Our DFT code, r²SCAN single point with band energies (10 atoms, 40 k-points, bands at 45 k-points): 3 s on one H100 GPU.", "Our DFT code, r²SCAN single point with band energies (10 atoms, 84 k-points, bands at 4 k-points): 9 s on 16 vCPUs (AMD EPYC).", "Our DFT code, HSE06 single point with band energies (10 atoms, 84 k-points, bands at 9 k-points): 4.6 min on 32 vCPUs (AMD EPYC).", "Our DFT code, r²SCAN DFPT Γ-point phonons, permittivity and Born charges with their ground state (10 atoms, 80 k-points, further k-points of its own for the field's response): 97 s on 16 vCPUs (AMD EPYC).", "pydefect, finite-size charge corrections, 19 runs: 2 to 3 s each on 4 vCPUs, summing to 42 s.", "Its runs, timed or not, include those on the perfect crystal, and the semilocal search for the defect's structures."]}}